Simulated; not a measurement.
{"formula": "LiTl2Br3", "space_group": "Pnma", "property": "Bader charges", "method": {"name": "r²SCAN+rVV10, with Bader's analysis of the density", "program": "our DFT code", "known_error": "In our tests on over 100 crystals, our DFT code's and VASP's mean charges of an element differed by 0.01 e in the median, and by about 0.3 e at most, in perchlorates, where our DFT code's match a calculation with all the electrons."}, "notes": ["Sites are numbered by element in the order of the structure's list, and are given only where an element's atoms differ by 0.05 e or more.", "A Bader charge is not an oxidation state: in a salt it's usually smaller, and in an alloy it also counts how the atoms share the space.", "Our own script averages the atoms' charges, and gives any maximum of the density on a bond between two like atoms of a non-metal or metalloid to those atoms.", "The values leave out spin–orbit coupling.", "The remaining notes are on the crystal's structure and ground state.", "Without spin–orbit coupling, the gap in r²SCAN+rVV10 of a halide of Tl or Pb is typically about 10% too narrow.", "With spin–orbit coupling a gap in r²SCAN+rVV10 is usually too narrow, so it needn't be nearer the real one than the gap without."], "structure": {"cell": {"a": 9.158, "b": 4.437, "c": 18.016}, "sites": [["Li", "4c", 0.1345, 0.25, 0.1339], ["Tl", "4c", 0.0646, 0.25, 0.7095], ["Tl", "4c", 0.2449, 0.25, 0.4568], ["Br", "4c", 0.1973, 0.25, 0.2699], ["Br", "4c", 0.3778, 0.25, 0.0696], ["Br", "4c", 0.4883, 0.25, 0.6021]], "relaxed_in": "r²SCAN+rVV10", "starting_structure": "a calculated one from the Alexandria database"}, "values": {"mean_charges_e": {"Li": 0.89, "Tl": 0.68, "Br": -0.75}, "charges_of_unlike_sites_e": {"Br1": -0.73, "Br2": -0.73, "Br3": -0.8}, "mean_basin_volumes_Å3": {"Li": 3.8, "Tl": 31.7, "Br": 38.5}}, "ground_state": {"method": "r²SCAN+rVV10", "program": "our DFT code", "energy_above_hull_meV_per_atom": 17, "magnetic_order": "none"}, "run_times": {"this_property": ["Our DFT code, r²SCAN+rVV10 single point with Bader charges (24 atoms, 56 k-points): 29 s on 16 vCPUs (Intel Xeon)."]}}